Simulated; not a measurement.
{"material": "P2₁/m HfTe₃(001) on Pmmn Cu₃Al(100)", "family": "joints between two conductors", "design": {"substrate": "Cu3Al", "film": "HfTe3", "fit": 1}, "method": "One abrupt interface between two stoichiometric slabs in vacuum, at 0 K, with the film strained to the substrate. Indices are on the axes of each space group's standard setting. Each crystal was relaxed beforehand in r²SCAN+rVV10 in VASP. The learned potential PET-MAD ranked its faces and endings, and with D3 chose the arrangement, and but for magnetic metals and some other magnets set the film's thinning and inner displacements and each slab's far face, which DFT holds as they are. r²SCAN+rVV10 in our DFT code (PAW, 480 eV, dipole correction) relaxed up to 6 Å on each side of the interface, and the same atoms of each slab alone, for up to three pairs of endings. The values are those of the pair with the highest work of separation less the cost of its two cuts, which is the potential's less what the bare slabs gain in DFT.", "check_against_measurements": {"summary": "The works were compared with published values for 30 pairs. The 6 pairs of solid elements, whose values rest on estimated surface energies, were 0.27 J/m² off (root mean square), but the 24 of a metal on a carbide, nitride or boride, mostly measured as liquid drops and then raised by 28% (the median by which the solid metals' calculated surface energies exceed their liquids' measured surface tensions), were 1.3 J/m² too high on average, and their differences hardly beat predicting none (1.15 against 1.26 J/m²). The work functions of 41 faces, nearly all of elements, were 0.31 eV off, and 0.11 eV too low on average. Works between other compounds, and the distance, are unchecked. About a fifth of the library was added after this comparison: most of its magnets, ordered alloys and semimetals, every crystal of over 24 atoms, and those with Pr, Nd or a noble gas.", "properties": {"work of separation": {"bar": "missed, with an error in a change of 1.18 J/m², against a bar of 0.45 and 1.44 for predicting no change", "least_change_taken_as_resolved": "1.45 J/m²"}, "contact potential": {"bar": "missed, with an error in a change of 0.41 eV, against a bar of 0.30 and 0.82 for predicting no change", "least_change_taken_as_resolved": "0.45 eV"}}}, "warnings": ["Nothing tests how far the two crystals would react in time, or whether this interface could be grown. Other faces, endings or oxygen contents can give very different values."], "substrate": {"formula": "Cu3Al", "space_group": "Pmmn", "lattice_lengths_A": [4.175, 5.096, 4.498], "face": "(100)", "cells_in_the_ending": 1, "outer_planes_before_relaxing": "Cu₃Al, Cu₃Al at 2.1 Å", "on_the_relaxed_bare_face": "each element's outermost atom lies at a depth of 0.0 Å for Al and 0.1 Å for Cu", "bare_work_function_eV": 4.92}, "film": {"formula": "HfTe3", "space_group": "P2_1/m", "lattice_lengths_A": [5.902, 3.93, 10.174], "face": "(001)", "cells_in_the_ending": 1, "outer_planes_before_relaxing": "Te₂, Hf at 1.7 Å, Te at 2.8 Å", "on_the_relaxed_bare_face": "each element's outermost atom lies at a depth of 0.0 Å for Te and 1.7 Å for Hf", "note": "The lattice lengths are the unstrained crystal's, and the bare levels the strained film's.", "bare_work_function_eV": 5.1}, "fit": "4 cells of HfTe₃(001) on 4 of Cu₃Al(100), with [1-10] along [01-1], in 91.7 Å² and 160 atoms; the film is strained by +3.1% and −4.2% in the plane and +0.3% along its normal", "values": {"work_of_separation_J_per_m2": 0.83, "shortest_distance_across_A": 2.65, "contact_potential_eV": 0.18}, "standard_errors": {}, "definitions": {"work_of_separation_J_per_m2": "The energy to part the interface into two relaxed slabs, with the film still strained.", "shortest_distance_across_A": "The shortest distance between an atom of the substrate and one of the film.", "contact_potential_eV": "The film's work function less the substrate's, on the bare faces that join."}, "search": ["the learned potential PET-MAD, with D3's dispersion, relaxed 32 placings, and has a work of separation of 1.19 J/m² for this one", "Cu₃Al ends, before relaxing and in one cell of its face, in Cu₃Al, Cu₃Al at 2.1 Å", "HfTe₃ ends, before relaxing and in one cell of its face, in Te₂, Hf at 1.7 Å, Te at 2.8 Å"], "other_endings": [], "bonding": "shortest distance across 2.65 Å (Te–Cu, the film's atom first); contacts within 1.17 times their covalent radii and 0.7 Å of both atoms' shortest: Te–Cu 10.9 per nm² at 2.65–2.98 Å, Te–Al 1.1 per nm² at 2.79 Å", "structure": {"cell_A": [[4.498, 5.096, 0.0], [-8.996, 10.192, 0.0], [0.0, 0.0, 43.2]], "symbols": "Cu Cu Cu Al Cu Cu Cu Al Cu Cu Cu Al Cu Cu Cu Al Cu Cu Cu Al Cu Cu Cu Al Cu Cu Cu Al Cu Cu Cu Al Cu Cu Cu Al Cu Cu Cu Al Cu Cu Cu Al Cu Cu Cu Al Cu Cu Cu Al Cu Cu Cu Al Cu Cu Cu Al Cu Cu Cu Al Cu Cu Cu Al Cu Cu Cu Al Cu Cu Cu Al Cu Cu Cu Al Cu Cu Cu Al Cu Cu Cu Al Cu Cu Cu Al Cu Cu Cu Al Te Te Hf Te Te Hf Te Te Te Te Hf Te Te Hf Te Te Te Te Hf Te Te Hf Te Te Te Te Hf Te Te Hf Te Te Te Te Hf Te Te Hf Te Te Te Te Hf Te Te Hf Te Te Te Te Hf Te Te Hf Te Te Te Te Hf Te Te Hf Te Te", "substrate_atoms": 96, "positions_from_the_learned_potential_A": [[-0.75, 5.09, 6.79], [-2.99, 8.92, 6.79], [-2.99, 6.37, 6.79], [-0.74, 7.64, 6.7], [-3.78, 7.64, 8.87], [-1.52, 8.91, 8.86], [-1.52, 6.38, 8.87], [-3.76, 5.1, 8.86], [-0.75, 5.1, 10.93], [-2.99, 8.92, 10.93], [-2.99, 6.37, 10.94], [-0.76, 7.64, 10.94], [-3.77, 7.64, 13.02], [-1.52, 8.91, 13.01], [-1.52, 6.36, 13.0], [-3.75, 5.1, 13.01], [-0.78, 5.09, 15.11], [-2.98, 8.92, 15.1], [-2.98, 6.37, 15.08], [-0.76, 7.63, 15.08], [-3.75, 7.64, 17.16], [-1.5, 8.93, 17.12], [-1.51, 6.35, 17.24], [-3.75, 5.06, 17.05], [-0.75, 10.19, 6.79], [-7.49, 8.92, 6.79], [-2.99, 11.46, 6.79], [-5.24, 7.64, 6.7], [-3.78, 12.74, 8.87], [-6.02, 8.91, 8.86], [-1.52, 11.48, 8.87], [-3.76, 10.19, 8.86], [-0.75, 10.19, 10.93], [-7.49, 8.92, 10.93], [-2.99, 11.46, 10.94], [-5.25, 7.64, 10.94], [-3.76, 12.74, 13.01], [-6.02, 8.92, 13.01], [-1.52, 11.47, 13.01], [-3.75, 10.19, 13.02], [-0.75, 10.21, 15.05], [-7.5, 8.94, 15.07], [-2.99, 11.46, 15.1], [-5.25, 7.65, 15.12], [-3.8, 12.73, 17.1], [-6.06, 8.91, 17.15], [-1.51, 11.45, 17.16], [-3.79, 10.18, 17.17], [-5.24, 10.19, 6.79], [1.5, 3.82, 6.79], [-7.49, 11.46, 6.79], [-5.24, 12.74, 6.7], [0.72, 2.55, 8.87], [2.98, 3.81, 8.86], [-6.02, 11.48, 8.87], [-8.26, 10.19, 8.86], [-5.25, 10.19, 10.93], [1.5, 3.82, 10.93], [-7.49, 11.46, 10.94], [-5.25, 12.74, 10.94], [0.73, 2.55, 12.99], [2.97, 3.82, 13.0], [-6.02, 11.46, 13.0], [-8.27, 10.19, 13.0], [-5.25, 10.19, 15.07], [1.52, 3.81, 15.07], [-7.49, 11.48, 15.04], [-5.25, 12.75, 15.04], [0.76, 2.56, 17.18], [3.03, 3.85, 17.15], [-6.02, 11.49, 17.07], [-8.27, 10.25, 17.09], [3.75, 5.09, 6.79], [-2.99, 3.82, 6.79], [1.51, 6.37, 6.79], [-0.74, 2.55, 6.7], [0.72, 7.64, 8.87], [-1.52, 3.81, 8.86], [2.98, 6.38, 8.87], [0.73, 5.1, 8.86], [3.75, 5.1, 10.93], [-2.99, 3.82, 10.93], [1.5, 6.37, 10.94], [-0.76, 2.55, 10.94], [0.73, 7.64, 12.99], [-1.52, 3.82, 13.01], [2.97, 6.38, 13.0], [0.73, 5.09, 13.03], [3.73, 5.1, 15.06], [-2.99, 3.79, 15.06], [1.5, 6.38, 15.07], [-0.73, 2.55, 15.08], [0.7, 7.64, 17.16], [-1.53, 3.79, 17.16], [2.97, 6.38, 17.15], [0.75, 5.08, 17.09], [-2.22, 8.61, 36.5], [-4.96, 7.9, 36.49], [-3.03, 6.34, 34.85], [-1.35, 10.8, 33.66], [-3.59, 8.26, 32.66], [-6.4, 7.62, 31.48], [-4.46, 6.03, 29.85], [-1.57, 6.67, 29.79], [-3.57, 8.24, 26.43], [-6.32, 7.64, 26.39], [-4.37, 6.04, 24.74], [-1.55, 6.66, 23.54], [-4.93, 7.94, 22.56], [-2.09, 8.59, 21.43], [-1.33, 10.88, 19.72], [-2.99, 6.36, 19.67], [-1.1, 4.79, 36.5], [0.66, 9.17, 36.49], [-1.9, 2.52, 34.85], [-0.22, 6.98, 33.66], [-2.46, 4.43, 32.66], [-0.78, 8.89, 31.48], [1.17, 7.3, 29.85], [-0.44, 2.85, 29.79], [-2.44, 4.42, 26.43], [-0.69, 8.92, 26.39], [1.25, 7.31, 24.74], [-0.44, 2.85, 23.52], [0.7, 9.22, 22.53], [-1.01, 4.76, 21.38], [-0.17, 7.06, 19.69], [-1.81, 2.48, 19.6], [0.03, 0.97, 36.5], [1.79, 5.35, 36.49], [-5.28, 13.99, 34.85], [0.9, 3.16, 33.66], [3.16, 5.71, 32.66], [0.34, 5.07, 31.48], [2.29, 3.48, 29.85], [-3.82, 14.31, 29.79], [3.18, 5.7, 26.43], [0.43, 5.1, 26.39], [2.38, 3.49, 24.74], [-3.81, 14.33, 23.57], [1.82, 5.41, 22.52], [0.13, 0.91, 21.41], [0.98, 3.2, 19.77], [-5.19, 13.89, 19.72], [-3.35, 12.43, 36.5], [-6.08, 11.72, 36.49], [-4.15, 10.16, 34.85], [-6.97, 9.53, 33.66], [-4.71, 12.08, 32.66], [-7.53, 11.44, 31.48], [-5.58, 9.85, 29.85], [-2.69, 10.49, 29.79], [-4.69, 12.07, 26.43], [-7.44, 11.47, 26.39], [-5.49, 9.86, 24.74], [-2.67, 10.49, 23.57], [-6.06, 11.77, 22.56], [-3.24, 12.43, 21.45], [-6.89, 9.57, 19.69], [-4.1, 10.13, 19.93]], "relaxed_positions_A": [[-0.75, 5.09, 6.79], [-2.99, 8.92, 6.79], [-2.99, 6.37, 6.79], [-0.74, 7.64, 6.7], [-3.78, 7.64, 8.87], [-1.52, 8.91, 8.86], [-1.52, 6.38, 8.87], [-3.76, 5.1, 8.86], [-0.75, 5.1, 10.93], [-2.99, 8.92, 10.93], [-2.99, 6.37, 10.94], [-0.76, 7.64, 10.94], [-3.78, 7.64, 13.03], [-1.55, 8.91, 13.02], [-1.54, 6.37, 13.01], [-3.78, 5.09, 13.02], [-0.78, 5.1, 15.14], [-3.0, 8.93, 15.11], [-2.99, 6.37, 15.09], [-0.75, 7.64, 15.07], [-3.77, 7.64, 17.17], [-1.54, 8.93, 17.12], [-1.54, 6.36, 17.24], [-3.78, 5.06, 17.09], [-0.75, 10.19, 6.79], [-7.49, 8.92, 6.79], [-2.99, 11.46, 6.79], [-5.24, 7.64, 6.7], [-3.78, 12.74, 8.87], [-6.02, 8.91, 8.86], [-1.52, 11.48, 8.87], [-3.76, 10.19, 8.86], [-0.75, 10.19, 10.93], [-7.49, 8.92, 10.93], [-2.99, 11.46, 10.94], [-5.25, 7.64, 10.94], [-3.76, 12.74, 13.03], [-6.04, 8.91, 13.02], [-1.54, 11.47, 13.02], [-3.78, 10.2, 13.02], [-0.75, 10.21, 15.05], [-7.5, 8.94, 15.1], [-2.98, 11.45, 15.12], [-5.26, 7.65, 15.14], [-3.8, 12.72, 17.11], [-6.09, 8.9, 17.19], [-1.53, 11.45, 17.22], [-3.83, 10.18, 17.21], [-5.24, 10.19, 6.79], [1.5, 3.82, 6.79], [-7.49, 11.46, 6.79], [-5.24, 12.74, 6.7], [0.72, 2.55, 8.87], [2.98, 3.81, 8.86], [-6.02, 11.48, 8.87], [-8.26, 10.19, 8.86], [-5.25, 10.19, 10.93], [1.5, 3.82, 10.93], [-7.49, 11.46, 10.94], [-5.25, 12.74, 10.94], [0.72, 2.55, 13.0], [2.95, 3.82, 13.0], [-6.04, 11.47, 13.01], [-8.3, 10.19, 13.02], [-5.26, 10.19, 15.08], [1.51, 3.81, 15.1], [-7.5, 11.48, 15.06], [-5.25, 12.76, 15.05], [0.76, 2.56, 17.24], [3.02, 3.84, 17.19], [-6.04, 11.49, 17.08], [-8.29, 10.25, 17.12], [3.75, 5.09, 6.79], [-2.99, 3.82, 6.79], [1.51, 6.37, 6.79], [-0.74, 2.55, 6.7], [0.72, 7.64, 8.87], [-1.52, 3.81, 8.86], [2.98, 6.38, 8.87], [0.73, 5.1, 8.86], [3.75, 5.1, 10.93], [-2.99, 3.82, 10.93], [1.5, 6.37, 10.94], [-0.76, 2.55, 10.94], [0.73, 7.64, 12.99], [-1.53, 3.82, 13.03], [2.95, 6.38, 13.03], [0.7, 5.1, 13.05], [3.71, 5.1, 15.08], [-2.99, 3.8, 15.08], [1.49, 6.38, 15.12], [-0.73, 2.55, 15.12], [0.66, 7.64, 17.19], [-1.56, 3.79, 17.2], [2.94, 6.38, 17.2], [0.73, 5.07, 17.14], [-2.21, 8.6, 36.55], [-4.95, 7.89, 36.54], [-3.01, 6.33, 34.9], [-1.34, 10.8, 33.71], [-3.57, 8.25, 32.71], [-6.39, 7.61, 31.54], [-4.44, 6.02, 29.9], [-1.55, 6.66, 29.84], [-3.55, 8.24, 26.48], [-6.3, 7.64, 26.44], [-4.36, 6.03, 24.79], [-1.54, 6.65, 23.59], [-4.92, 7.93, 22.63], [-2.1, 8.59, 21.5], [-1.32, 10.88, 19.79], [-2.97, 6.36, 19.74], [-1.08, 4.78, 36.55], [0.68, 9.16, 36.54], [-1.89, 2.51, 34.9], [-0.21, 6.97, 33.71], [-2.45, 4.42, 32.71], [-0.77, 8.89, 31.54], [1.18, 7.29, 29.9], [-0.43, 2.84, 29.84], [-2.43, 4.41, 26.48], [-0.68, 8.91, 26.44], [1.27, 7.3, 24.79], [-0.43, 2.84, 23.58], [0.71, 9.22, 22.59], [-0.99, 4.75, 21.45], [-0.16, 7.07, 19.76], [-1.79, 2.46, 19.66], [0.04, 0.96, 36.55], [1.8, 5.34, 36.54], [-5.26, 13.98, 34.9], [0.91, 3.15, 33.71], [3.17, 5.7, 32.71], [0.36, 5.06, 31.54], [2.3, 3.47, 29.9], [-3.8, 14.3, 29.84], [3.19, 5.69, 26.48], [0.45, 5.09, 26.44], [2.39, 3.48, 24.79], [-3.8, 14.32, 23.63], [1.83, 5.4, 22.59], [0.14, 0.9, 21.48], [1.0, 3.17, 19.87], [-5.18, 13.89, 19.78], [-3.33, 12.42, 36.55], [-6.07, 11.71, 36.54], [-4.14, 10.16, 34.9], [-6.96, 9.52, 33.71], [-4.7, 12.07, 32.71], [-7.51, 11.43, 31.54], [-5.57, 9.84, 29.9], [-2.68, 10.48, 29.84], [-4.68, 12.06, 26.48], [-7.43, 11.46, 26.44], [-5.48, 9.85, 24.79], [-2.66, 10.49, 23.63], [-6.05, 11.76, 22.63], [-3.23, 12.41, 21.53], [-6.88, 9.55, 19.76], [-4.08, 10.13, 19.99]], "largest_force_eV_per_A": 0.019}, "run_times": ["structure search with the learned potential PET-MAD and D3 (160 atoms): 224 s on 16 vCPUs (AMD EPYC).", "r²SCAN+rVV10 relaxation of a slab in our DFT code, 3 runs (64 to 160 atoms): 172 to 819 s each on 16 vCPUs (AMD EPYC, Intel Xeon).", "r²SCAN+rVV10 single point of a slab in our DFT code (160 atoms): 398 s on 60 vCPUs (Intel Xeon).", "r²SCAN+rVV10 single point of a slab in our DFT code, 2 runs (64 to 96 atoms): 166 to 306 s each on 16 vCPUs (AMD EPYC, Intel Xeon)."]}